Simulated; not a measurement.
{"formula": "Ga2SiSe", "space_group": "I-42d", "property": "orbital make-up of the electronic states", "method": {"name": "r²SCAN, with Löwdin's projections of the states", "program": "our DFT code", "known_error": "In our tests on 61 crystals, our DFT code and VASP agreed within 0.05 eV on a centre and 1 point on a share nine times in ten, but another choice of orbitals often changes a share by 10 to 60% of itself, and typically moves a centre by 0.1 eV, or by 0.3 for an early metal's d and 0.7 for a metal's p."}, "notes": ["Our DFT code projects the states on free atoms' orbitals, made orthogonal by Löwdin's method, and our own script averages over energy, so counts and shares are approximate.", "A shell's centre is the mean energy of the middle 80% of its filled states, over all its element's atoms, and its marks are the means around their 10% and 90% points. Its count includes its share of the bonds, so a formally empty shell has one too.", "Energies are from the valence-band top, and states are counted down to −17 eV. A shell may have gaps between its marks, so its centre is a mean and needn't be a level. Weight in a distant band can pull a mark far out, and the centre too.", "The shares of the highest filled and the lowest empty state are means over any states that are degenerate with them. Those within 0.3 eV can differ, since a flatter band nearby can outweigh that state.", "The rest of the states lies in shells that aren't named, such as most elements' outer s, or in no orbital, as between the atoms.", "These states are calculated without spin–orbit coupling, which would split Se 4p.", "The remaining notes are on the crystal's structure and ground state.", "The gap in r²SCAN is typically 20 to 30% too narrow, by our tests."], "values": {"filled_shells": {"Ga 4s": {"electrons_per_atom": 1.1, "centre_eV": -6.47, "lower_mark_eV": -10.3, "upper_mark_eV": -2.4}, "Ga 4p": {"electrons_per_atom": 1.8, "centre_eV": null, "lower_mark_eV": null, "upper_mark_eV": -0.8}, "Si 3p": {"electrons_per_atom": 3.0, "centre_eV": -2.45, "lower_mark_eV": -6.6, "upper_mark_eV": -0.5}, "Se 4p": {"electrons_per_atom": 4.4, "centre_eV": -3.58, "lower_mark_eV": -6.4, "upper_mark_eV": -1.4}}, "shares_within_0.3_eV_of_the_valence_band_top_percent": {"Si 3p": 44, "Se 4p": 28, "Ga 4p": 23, "Ga 4s": 3, "the rest": 2}, "shares_within_0.3_eV_of_the_conduction_band_bottom_percent": {"Ga 4p": 49, "Ga 4s": 19, "Si 3p": 8, "Se 4p": 3, "the rest": 22}, "shares_of_the_highest_filled_state_percent": {"Si 3p": 43, "Se 4p": 37, "Ga 4p": 15, "Ga 4s": 3, "the rest": 2}, "shares_of_the_lowest_empty_state_percent": {"Ga 4p": 38, "Ga 4s": 29, "Si 3p": 10, "Se 4p": 1, "the rest": 23}}, "structure": {"cell": {"a": 5.679, "c": 11.481}, "sites": [["Ga", "8d", 0.2233, 0.25, 0.125], ["Si", "4a", 0, 0, 0], ["Se", "4b", 0, 0, 0.5]], "relaxed_in": "r²SCAN", "starting_structure": "a calculated one from the Alexandria database"}, "ground_state": {"method": "r²SCAN", "program": "our DFT code", "energy_above_hull_meV_per_atom": 37, "magnetic_order": "none"}, "notes_on_the_results": {"notes": ["Part of Ga 4p lies far down, among the s bands, which pull its lower mark down to −11.1 eV, and can pull its centre too, which comes out at −3.83 eV, so neither is given as a value."]}, "run_times": {"this_property": ["Our DFT code, r²SCAN single point with density of states (8 atoms, 5×5×5 k-mesh, 11×11×11 k-mesh for the density of states): 15 s on 16 vCPUs (AMD EPYC)."]}}